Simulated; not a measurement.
{"formula": "Y3Pd4", "space_group": "R-3", "property": "phonon-limited electrical resistivity", "method": {"name": "Harmonic phonons and their coupling to the electrons by linear response in r²SCAN, without spin–orbit coupling, and then the Boltzmann equation, whose result our own script scales to the converged plasma energy", "program": "dft", "known_error": "In our tests it gave 0.35 to 1.6 times the measured resistivities of 37 compounds, and typically 0.85 times."}, "notes": ["The mesh of phonons stands for a supercell 12 Å wide. The electrons' smearing of 0.4 eV, with which the phonons were calculated, can hide a weak charge-density wave. For the sums over the Fermi surface, the phonons and their coupling were interpolated onto a much denser mesh.", "The resistivity that is given without an axis is the inverse of the conductivity's mean over directions, the mean free path is a mean too, and the plasma energy a root mean square.", "In our tests on 20 superconductors, λ in r²SCAN was typically 1.5 times the value inferred from experiment."], "caution": "Some of these results are doubtful; see the notes after them.", "structure": {"cell": {"a": 13.205, "c": 5.725}, "sites": [["Y", "18f", 0.0406, 0.21, 0.2368], ["Pd", "3a", 0, 0, 0], ["Pd", "3b", 0, 0, 0.5], ["Pd", "18f", 0.0523, 0.2707, 0.7216]], "relaxed_in": "r²SCAN", "starting_structure": "a calculated one from the Materials Project"}, "values": {"resistivity_300K_microohm_cm": 34, "resistivity_by_axis_300K_microohm_cm": {"a": 36, "c": 31}, "resistivity_rise_300K_percent_per_K": 0.34, "resistivity_77K_microohm_cm": 7.1, "resistivity_of_8nm_wire_along_best_of_three_axes_300K_microohm_cm": 61, "current_weighted_mean_free_path_300K_nm": 8.1, "drude_lifetime_300K_fs": 17, "electronic_thermal_conductivity_by_wiedemann_franz_300K_W_per_m_K": 22, "plasma_energy_eV": 2.9, "plasma_energy_by_axis_eV": {"a": 2.8, "c": 3.1}, "root_mean_square_fermi_speed_1e6_m_per_s": 0.43, "states_of_both_spins_at_fermi_level_per_eV_per_atom": 0.37, "electron_phonon_coupling_lambda": 0.23, "transport_electron_phonon_coupling": 0.24, "phonon_energy_below_which_half_of_the_transport_coupling_lies_meV": 9.5, "phonon_energy_below_which_half_of_the_resistivity_at_77K_lies_meV": 8.6}, "ground_state": {"method": "r²SCAN", "program": "dft", "energy_above_hull_meV_per_atom": 0, "magnetic_order": "none"}, "notes_on_the_results": {"notes": ["In μΩ cm, the resistivity is 1207 times the transport coupling, λ_tr, over the square of the plasma energy in eV, times 0.98 for how fully 300 K excites the phonons, and times 1.02 for the rest: the current favours the states that scatter least, and the bands change within kT of the Fermi level. The rise with temperature and the value at 77 K are by Ziman's formula, which at 77 K lay 10 to 80% above the full Boltzmann equation in our tests.", "The wire is a square one along c, the best of three directions at right angles, whose walls scatter every electron diffusely. Wires in other directions may differ: in our two tests on cubic metals, they gave up to 7% more in NiAl, and about twice as much in ReO₃.", "The mean free path isn't scaled to the converged plasma energy, and its convergence with the mesh for the Fermi surface wasn't checked. With an eighth of the points on the mesh for the Fermi surface, the resistivity comes out within 1%, and the wire's differs by under 1%. The full mesh's density of states is within 3% of the converged one. The phonons' own mesh wasn't refined. The phonons were calculated directly at none of the wavevectors that would double the primitive cell, so an instability there could be missed."]}, "run_times": {"this_property": ["r²SCAN single point (14 atoms, 36 k-points): 21 s on 4 vCPUs (Intel Xeon).", "r²SCAN single point (14 atoms, 320 k-points): 11 s on 16 vCPUs (Intel Xeon).", "r²SCAN relaxation (14 atoms, 135 k-points, 2 steps): 13 s on 16 vCPUs (Intel Xeon).", "r²SCAN DFPT electron–phonon coupling with its ground state, Boltzmann resistivity and Eliashberg equations (14 atoms, 135 k-points, 5-point q-mesh, 2,560-point fine k- and q-mesh): 2.4 h on 60 vCPUs (Intel Xeon).", "Together these used 147 vCPU-hours."]}}